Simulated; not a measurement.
{"formula": "KMnHP3O10", "space_group": "P-1", "property": "electric field gradients and quadrupole couplings", "method": {"name": "r²SCAN+U (U = 1.7 eV on Mn)", "program": "dft", "known_error": "In our tests on 74 crystals, none a known magnet or with a U, 83 quadrupole couplings lay typically 10% from the measured ones, but small ones can be far off, and in four salts with nearly degenerate d orbitals Fe's Mössbauer splittings were mostly 1.6 to 3 times too large."}, "notes": ["The gradients are for atoms at rest. Vzz is the tensor's principal value of largest size. A coupling is the size of eQVzz/h, for the isotope's tabulated quadrupole moment Q (Stone, IAEA, INDC(NDS)-0833, 2021). A site's number counts its element's sites in the structure's order.", "The gradients are those of the magnetic state, whose order, uneven filling of the orbitals or slight distortion can give a site a gradient or an asymmetry that the structure's symmetry forbids. Where it makes a site's atoms differ, the largest is given. An NQR line leaves out the hyperfine field of that order, which would split it.", "Our tests had no ²H. Where water or a CH₃, NH₃ or NH₄ group turns, a measured coupling is an average, and can be far smaller.", "The remaining notes are on the crystal's structure and ground state.", "In our tests on oxides, the gap in r²SCAN with a U missed measured ones by 0.5 eV on average, and was about as often too wide as too narrow.", "r²SCAN+U can choose the wrong magnetic order, or give one to a crystal that really has none."], "caution": "The crystal's structure or ground state is in some doubt; see the notes after the results.", "structure": {"cell": {"a": 7.184, "b": 7.314, "c": 9.189, "alpha": 71.38, "beta": 73.66, "gamma": 70.36}, "sites": [["K", "2i", 0.0719, 0.4581, 0.2411], ["Mn", "1a", 0, 0, 0], ["Mn", "1h", 0.5, 0.5, 0.5], ["H", "1b", 0, 0, 0.5], ["H", "1e", 0.5, 0.5, 0], ["P", "2i", 0.2409, 0.8837, 0.2863], ["P", "2i", 0.3359, 0.6916, 0.7962], ["P", "2i", 0.3526, 0.1042, 0.7151], ["O", "2i", 0.0969, 0.041, 0.3705], ["O", "2i", 0.1392, 0.7276, 0.9106], ["O", "2i", 0.1798, 0.1474, 0.8494], ["O", "2i", 0.1831, 0.885, 0.1402], ["O", "2i", 0.2823, 0.6725, 0.3911], ["O", "2i", 0.3324, 0.5736, 0.6876], ["O", "2i", 0.3477, 0.2661, 0.5681], ["O", "2i", 0.3604, 0.9052, 0.6786], ["O", "2i", 0.4484, 0.9478, 0.2202], ["O", "2i", 0.4776, 0.395, 0.1301]], "relaxed_in": "r²SCAN+U (U = 1.7 eV on Mn)", "starting_structure": "a calculated one from the Materials Project"}, "values": {"sites": {"K": {"Vzz_1e21_V_per_m2": 2.36, "asymmetry": 0.49, "isotope": "39K", "quadrupole_coupling_size_MHz": 3.43, "highest_NQR_line_MHz": 1.79}, "Mn1": {"Vzz_1e21_V_per_m2": -5.19, "asymmetry": 0.19, "Vzz_axis": "at 81° to its shortest bond (to O)", "isotope": "55Mn", "quadrupole_coupling_size_MHz": 41.4, "highest_NQR_line_MHz": 12.3}, "Mn2": {"Vzz_1e21_V_per_m2": -5.5, "asymmetry": 0.4, "Vzz_axis": "at 80° to its shortest bond (to O)", "isotope": "55Mn", "quadrupole_coupling_size_MHz": 43.9, "highest_NQR_line_MHz": 12.8}, "H1": {"Vzz_1e21_V_per_m2": 0.56, "asymmetry": 0.48, "isotope": "2H", "quadrupole_coupling_size_MHz": 0.039, "highest_NQR_line_MHz": 0.033}, "H2": {"Vzz_1e21_V_per_m2": 0.55, "asymmetry": 0.67, "isotope": "2H", "quadrupole_coupling_size_MHz": 0.038, "highest_NQR_line_MHz": 0.035}, "P1": {"Vzz_1e21_V_per_m2": 5.56, "asymmetry": 0.04}, "P2": {"Vzz_1e21_V_per_m2": 6.38, "asymmetry": 0.29}, "P3": {"Vzz_1e21_V_per_m2": -5.87, "asymmetry": 0.6}, "O1": {"Vzz_1e21_V_per_m2": 9.98, "asymmetry": 0.49, "isotope": "17O", "quadrupole_coupling_size_MHz": 6.17, "highest_NQR_line_MHz": 1.78}, "O2": {"Vzz_1e21_V_per_m2": 8.21, "asymmetry": 0.52, "isotope": "17O", "quadrupole_coupling_size_MHz": 5.08, "highest_NQR_line_MHz": 1.46}, "O3": {"Vzz_1e21_V_per_m2": 9.9, "asymmetry": 0.49, "isotope": "17O", "quadrupole_coupling_size_MHz": 6.13, "highest_NQR_line_MHz": 1.76}, "O4": {"Vzz_1e21_V_per_m2": 10.9, "asymmetry": 0.17, "isotope": "17O", "quadrupole_coupling_size_MHz": 6.77, "highest_NQR_line_MHz": 2.02}, "O5": {"Vzz_1e21_V_per_m2": 9.78, "asymmetry": 0.6, "isotope": "17O", "quadrupole_coupling_size_MHz": 6.05, "highest_NQR_line_MHz": 1.71}, "O6": {"Vzz_1e21_V_per_m2": 10.1, "asymmetry": 0.5, "isotope": "17O", "quadrupole_coupling_size_MHz": 6.24, "highest_NQR_line_MHz": 1.79}, "O7": {"Vzz_1e21_V_per_m2": 8.27, "asymmetry": 0.33, "isotope": "17O", "quadrupole_coupling_size_MHz": 5.12, "highest_NQR_line_MHz": 1.5}, "O8": {"Vzz_1e21_V_per_m2": 13.1, "asymmetry": 0.45, "isotope": "17O", "quadrupole_coupling_size_MHz": 8.1, "highest_NQR_line_MHz": 2.34}, "O9": {"Vzz_1e21_V_per_m2": 13.6, "asymmetry": 0.36, "isotope": "17O", "quadrupole_coupling_size_MHz": 8.45, "highest_NQR_line_MHz": 2.47}, "O10": {"Vzz_1e21_V_per_m2": 9.24, "asymmetry": 0.65, "isotope": "17O", "quadrupole_coupling_size_MHz": 5.72, "highest_NQR_line_MHz": 1.6}}}, "ground_state": {"method": "r²SCAN+U", "program": "dft", "energy_above_hull_meV_per_atom": 0, "magnetic_order": "ferromagnetic", "kind_of_order_is_decided_in_this_method": false}, "notes_on_the_results": {"notes": ["By Löwdin's projections, Mn1's d orbitals hold 4.91 electrons, and dxy + dx²−y² − (dxz + dyz)/2 − dz² is −0.46, with z along the axis of Vzz; Mn2's d orbitals hold 4.92 electrons, and dxy + dx²−y² − (dxz + dyz)/2 − dz² is −0.43, with z along the axis of Vzz. These counts move charge from anions to cations, so they compare only between sites with like neighbours, and to about 0.03 electron. A positive imbalance makes Vzz more positive, but uneven p orbitals, which aren't counted, often outweigh it.", "The remaining notes are on the crystal's structure and ground state.", "The magnetic order is undecided, since the lowest states are too close to rank with confidence.", "The electrons with a U may settle in several states, and this is the lowest that a search found in this cell."]}, "run_times": {"this_property": ["r²SCAN+U single point with electric field gradients (32 atoms, 96 k-points, spin-polarised): 78 s on 16 vCPUs (AMD EPYC).", "r²SCAN+U single point (32 atoms, 96 k-points, spin-polarised): 1.7 min on 16 vCPUs (AMD EPYC).", "Together these used 48 vCPU-minutes."]}}